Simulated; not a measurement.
{"formula": "YAg6F12", "space_group": "R-3", "property": "phonon spectrum", "method": {"name": "harmonic phonons by finite displacements in r²SCAN", "program": "Our DFT code for the forces and phonopy 4.13 for the interpolation, with our own scripts for the force constants and sums", "known_error": "In our tests of r²SCAN, 11 of 136 crystals with a measured structure had an imaginary mode, and in 7 crystals whose lowest mode was at 20i to 73i cm⁻¹, VASP's lay within 9 cm⁻¹ of it."}, "notes": ["The force constants are from frozen waves at 4 distinct wavevectors, on a superlattice that is at least 13 Å across. The softest waves were calculated again with more k-points.", "The electrons are smeared by 0.15 eV, which weakens any anomaly that comes from the Fermi surface.", "The zone's boundary is listed only where a wave doubles the cell.", "The k-points can move a metal's low modes far: in our tests a denser mesh raised one by half in one metal, and made a large imaginary one real in another.", "The spectrum is that of this magnetic state, and weak moments that the real metal lacks could hide an instability.", "The dispersion's lines are in the reciprocal axes of the conventional cell, and run from Γ up to the wave that doubles the primitive cell. A point with * is interpolated, which is least sure for the lowest branches, and can make a real mode imaginary.", "A negative frequency is an imaginary one.", "Wavevectors q are in the reciprocal axes of the conventional cell. After ≡ comes the shortest equivalent one.", "The remaining notes are on the crystal's structure and ground state.", "Without a U, r²SCAN can turn an insulating oxide or halide with moments into a metal.", "r²SCAN can give a metal moments that are too large, or that the real one lacks, and can choose the wrong order."], "caution": "Some of these results are doubtful; see the notes after them.", "structure": {"cell": {"a": 10.34, "c": 9.4}, "sites": [["Ag", "18f", 0.0383, 0.2513, 0.6462], ["Y", "3a", 0, 0, 0], ["F", "18f", 0.0103, 0.227, 0.3976], ["F", "18f", 0.0333, 0.1906, 0.8755]], "relaxed_in": "r²SCAN", "starting_structure": "a calculated one from the Alexandria database"}, "values": {"has_imaginary_modes": true, "most_imaginary_frequency_cm-1": -21, "most_imaginary_at": "q = (0, 0, 3/2) ≡ (0, 1, 1/2)", "highest_frequency_cm-1": 492, "optical_frequencies_at_gamma_cm-1": [43, 54, 54, 54, 56, 56, 77, 77, 80, 82, 82, 82, 87, 94, 94, 96, 109, 109, 112, 119, 119, 131, 131, 137, 142, 144, 164, 164, 170, 170, 174, 184, 184, 210, 210, 213, 213, 216, 227, 234, 239, 239, 240, 271, 271, 317, 317, 350, 364, 389, 389, 389, 389, 492], "frequencies_at_zone_boundary_cm-1": {"q = (0, 0, 3/2) ≡ (0, 1, 1/2)": [-21, 33, 33, 37, 58, 58, 67, 67, 67, 68, 69, 70, 70, 78, 78, 85, 94, 94, 111, 112, 112, 118, 125, 125, 128, 128, 142, 155, 155, 157, 157, 172, 173, 185, 185, 191, 200, 200, 203, 205, 215, 216, 216, 249, 249, 257, 279, 279, 317, 317, 353, 377, 377, 389, 393, 393, 490], "q = (0, 1/2, 1) ≡ (1/2, 1/2, 0)": [27, 28, 46, 47, 52, 53, 58, 59, 64, 67, 69, 70, 75, 80, 84, 89, 99, 101, 101, 107, 110, 115, 119, 123, 123, 133, 139, 146, 155, 157, 164, 172, 175, 178, 180, 192, 200, 201, 207, 211, 220, 221, 234, 234, 240, 253, 269, 280, 320, 330, 341, 376, 378, 389, 391, 395, 490], "q = (1/2, 0, 1/2)": [29, 35, 37, 42, 42, 53, 56, 60, 63, 67, 69, 72, 74, 83, 89, 91, 96, 100, 103, 104, 117, 118, 121, 126, 131, 134, 144, 145, 148, 155, 156, 166, 167, 178, 181, 190, 196, 198, 207, 215, 219, 224, 231, 241, 244, 246, 270, 276, 323, 328, 340, 371, 382, 387, 392, 395, 490]}, "dispersion_cm-1": {"(ζ, 0, 0)": {"ζ = 0": [0, 0, 0, 43, 54, 54, 54, 56, 56, 77, 77, 80, 82, 82, 82, 87, 94, 94, 96, 109, 109, 112, 119, 119, 131, 131, 137, 141, 144, 164, 164, 170, 170, 174, 184, 184, 210, 210, 213, 213, 216, 227, 234, 239, 239, 240, 271, 271, 317, 317, 350, 364, 389, 389, 389, 389, 492], "ζ = 3/4*": [30, 39, 41, 45, 53, 54, 58, 62, 64, 65, 73, 75, 79, 82, 85, 86, 92, 97, 101, 106, 112, 114, 116, 118, 126, 132, 138, 145, 154, 160, 165, 173, 174, 179, 187, 188, 195, 201, 210, 213, 217, 220, 233, 238, 241, 253, 274, 276, 320, 322, 345, 374, 382, 386, 393, 394, 490], "ζ = 3/2": [27, 28, 46, 47, 52, 53, 58, 59, 64, 67, 69, 70, 75, 80, 84, 89, 99, 101, 101, 107, 110, 115, 119, 123, 123, 133, 139, 146, 155, 157, 164, 172, 175, 178, 180, 192, 200, 201, 207, 211, 220, 221, 234, 234, 240, 253, 269, 280, 320, 330, 341, 376, 378, 389, 391, 395, 490]}, "(ζ, ζ, 0)": {"ζ = 0": [0, 0, 0, 43, 54, 54, 54, 56, 56, 77, 77, 80, 82, 82, 82, 87, 94, 94, 96, 109, 109, 112, 119, 119, 131, 131, 137, 141, 144, 164, 164, 170, 170, 174, 184, 184, 210, 210, 213, 213, 216, 227, 234, 239, 239, 240, 271, 271, 317, 317, 350, 364, 389, 389, 389, 389, 492], "ζ = 1/3*": [24, 30, 43, 48, 53, 55, 57, 60, 62, 69, 71, 72, 75, 82, 83, 84, 97, 100, 104, 106, 109, 114, 117, 123, 127, 130, 139, 143, 157, 161, 166, 168, 173, 180, 184, 190, 195, 198, 209, 214, 221, 225, 231, 236, 240, 248, 272, 275, 325, 327, 339, 371, 383, 389, 390, 394, 490], "ζ = 1/2": [27, 28, 46, 47, 52, 53, 58, 59, 64, 67, 69, 70, 75, 80, 84, 89, 99, 101, 101, 107, 110, 115, 119, 123, 123, 133, 139, 146, 155, 157, 164, 172, 175, 178, 180, 192, 200, 201, 207, 211, 220, 221, 234, 234, 240, 253, 269, 280, 320, 330, 341, 376, 378, 389, 391, 395, 490]}, "(0, 0, ζ)": {"ζ = 0": [0, 0, 0, 43, 54, 54, 54, 56, 56, 77, 77, 80, 82, 82, 82, 87, 94, 94, 96, 109, 109, 112, 119, 119, 131, 131, 137, 141, 144, 164, 164, 170, 170, 174, 184, 184, 210, 210, 213, 213, 216, 227, 234, 239, 239, 240, 271, 271, 317, 317, 350, 364, 389, 389, 389, 389, 492], "ζ = 3/4*": [36, 36, 38, 51, 51, 54, 57, 57, 66, 70, 70, 75, 80, 81, 81, 93, 93, 96, 105, 113, 113, 115, 123, 123, 126, 129, 129, 139, 153, 153, 161, 172, 175, 175, 188, 188, 204, 206, 206, 211, 211, 217, 240, 240, 240, 257, 273, 273, 318, 318, 348, 380, 381, 381, 394, 394, 489], "ζ = 3/2": [-21, 33, 33, 37, 58, 58, 67, 67, 67, 68, 69, 70, 70, 78, 78, 85, 94, 94, 111, 112, 112, 118, 125, 125, 128, 128, 142, 155, 155, 157, 157, 172, 173, 185, 185, 191, 200, 200, 203, 205, 215, 216, 216, 249, 249, 257, 279, 279, 317, 317, 353, 377, 377, 389, 393, 393, 490]}}, "density_of_states": {"bin_width_cm-1": 25, "percent_of_modes": [1, 7, 13, 11, 10, 7, 9, 7, 8, 7, 3, 1, 2, 3, 1, 7, 0, 0, 0, 2], "percent_imaginary": "<0.1"}, "mean_frequency_cm-1": null, "zero_point_energy_meV_per_atom": null, "vibrational_entropy_J_per_K_mol_atoms": null, "isochoric_heat_capacity_J_per_K_mol_atoms": null}, "ground_state": {"method": "r²SCAN", "program": "our DFT code", "energy_above_hull_meV_per_atom": 48, "magnetic_order": "ferromagnetic"}, "notes_on_the_results": {"notes": ["There are imaginary modes at 1 of the 4 wavevectors that were calculated. The lowest calculated mode is 21i cm⁻¹ at q = (0, 0, 3/2) ≡ (0, 1, 1/2). It has 73% of its kinetic energy on F and 26% on Ag. F moves furthest. So in r²SCAN the crystal would distort at 0 K, but that functional can invent such a mode in a magnetic metal. In our test it gave a stable ferromagnet (hcp Co) a mode of about 250i cm⁻¹ in two codes, where PBEsol has a real one at 266 cm⁻¹.", "The sums over the modes don't count as values, since they need every mode to be real. With every imaginary mode taken as a real one of the same size, the sums over the zone give a mean frequency of 174 cm⁻¹, a zero-point energy of 32.4 meV per atom, and at 298 K an entropy of 35.8 and a heat capacity of 23.1 J/(K·mol of atoms). The lowest gap in the spectrum runs from 259 to 269 cm⁻¹.", "It's calculated as a metal, without LO–TO splitting, so if the real crystal has a gap, the top of each band of modes may be too low.", "The forces are those of its calculated ferromagnetic order at 0 K."]}, "run_times": {"this_property": ["Our DFT code, r²SCAN single point, 134 runs (spin-polarised): from 20 s (19 atoms, 160 k-points) to 6.5 min (38 atoms, 216 k-points) on 16 vCPUs (AMD EPYC), summing to 6.5 h.", "phonopy, phonon spectrum and thermal properties from given force constants (19 atoms): 2 s on 4 vCPUs (Intel Xeon).", "phonopy, phonon density of states from given force constants (19 atoms): 3 s on 4 vCPUs (Intel Xeon).", "phonopy, phonon dispersion from given force constants (19 atoms): 3 s on 4 vCPUs (Intel Xeon).", "Together these used 105 vCPU-hours."]}}